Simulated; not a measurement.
{"formula": "LiCeOTe", "space_group": "P4/nmm", "property": "band gap", "method": {"name": "HSE06, without phonons or spin–orbit coupling", "program": "dft", "known_error": "We have no test on such magnets, and in our tests on 44 magnetic insulators of 3d metals HSE06 missed the measured gap by 0.7 eV on average."}, "notes": ["Whether the gap is direct is judged in the zone of the magnetic cell, which is twice as large as the crystal's primitive cell and folds its bands.", "Spin–orbit coupling, which is left out, splits a partly filled f shell, and may change this gap markedly.", "The remaining notes are on the crystal's structure and ground state.", "r²SCAN leaves the 4f electron of trivalent Ce at the Fermi level, which can make an insulator a metal. A partly filled 4f shell has several states in r²SCAN, and a calculation can end in one that is up to 0.1 eV per atom above the lowest.", "r²SCAN can choose the wrong magnetic order, or give one to a crystal that really has none."], "caution": "The crystal's structure or ground state is in some doubt; see the notes after the results.", "structure": {"origin_choice": 2, "cell": {"a": 4.196, "c": 9.62}, "sites": [["Li", "2a", 0.75, 0.25, 0], ["Ce", "2c", 0.25, 0.25, 0.3823], ["O", "2b", 0.75, 0.25, 0.5], ["Te", "2c", 0.25, 0.25, 0.8164]], "relaxed_in": "r²SCAN", "starting_structure": "a calculated one from the Open Quantum Materials Database"}, "values": {"band_gap_eV": 2.81, "gap_type": "indirect", "least_direct_gap_eV": 3.02, "band_gap_with_spin_orbit_eV": null}, "ground_state": {"method": "r²SCAN", "program": "dft", "energy_above_hull_meV_per_atom": 10, "band_gap_eV": 0.81, "band_gap_with_spin_orbit_eV": 0.78, "magnetic_order": "antiferromagnetic", "kind_of_order_is_decided_in_this_method": false}, "notes_on_the_results": {"notes": ["HSE06 with spin–orbit coupling isn't set up here for magnets. The change that the coupling makes in r²SCAN would leave a gap of 2.79 eV, but what it does to this partly filled shell there needn't hold in HSE06.", "The remaining notes are on the crystal's structure and ground state.", "The magnetic order is undecided, since the states that were compared may fill their orbitals differently.", "In its magnetic order, a distortion shifts atoms by up to 0.02 Å, which is averaged out in the structure that is given."]}, "run_times": {"this_property": ["HSE06 single point with band energies, with its SCF unconverged, 2 runs (16 atoms, 30 k-points, bands at 9 k-points, spin-polarised): 1.9 to 3.2 min each on 16 vCPUs.", "PBEsol+U single point, 3 runs (16 atoms, 8 k-points, spin-polarised): 28 s to 5.2 min each on 4 vCPUs (Intel Xeon), summing to 7.1 min.", "PBEsol+U search for the lowest filling of the orbitals (16 atoms, 8 k-points, spin-polarised, light settings): 87 s on 4 vCPUs (Intel Xeon).", "HSE06 single point with band energies (16 atoms, 30 k-points, bands at 9 k-points, spin-polarised): 7.7 min on 16 vCPUs (Intel Xeon).", "Together these used 4.0 vCPU-hours."]}}